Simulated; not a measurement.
{"formula": "BaGaH4I", "space_group": "C2/m", "property": "band gap", "method": {"name": "HSE06, without phonons or spin–orbit coupling, but for the values that name the coupling", "program": "dft"}, "notes": ["HSE06's band edges were sought on its k-mesh, at points where the ground state's bands lie at or near their edges, and where its own levels pointed to a narrower gap. So a place that symmetry doesn't fix is usually taken from those bands, and is only rough.", "The change that spin–orbit coupling makes to the gap is from HSE06 made self-consistent with it.", "Coordinates of k are in the reciprocal axes of the conventional cell."], "values": {"band_gap_eV": 4.01, "gap_type": "indirect", "valence_top_at": "zone-boundary point k = (0, 0, 0.5)", "conduction_bottom_at": "Γ", "least_direct_gap_eV": 4.18, "least_direct_gap_at": "near k = (0.16, 0, −0.02)", "band_gap_with_spin_orbit_eV": 3.9, "least_direct_gap_with_spin_orbit_eV": 4.02}, "structure": {"cell": {"a": 12.929, "b": 6.524, "c": 6.701, "beta": 91.72}, "sites": [["Ba", "4i", 0.2299, 0, 0.2298], ["Ga", "4i", 0.0871, 0, 0.7714], ["H", "4i", 0.0322, 0, 0.1962], ["H", "4i", 0.1147, 0, 0.5457], ["H", "8j", 0.1403, 0.1914, 0.8866], ["I", "4i", 0.3714, 0, 0.6931]], "relaxed_in": "r²SCAN", "starting_structure": "a calculated one from the Alexandria database"}, "ground_state": {"method": "r²SCAN", "program": "dft", "energy_above_hull_meV_per_atom": 30, "band_gap_eV": 3.46, "band_gap_with_spin_orbit_eV": 3.37, "magnetic_order": "none"}, "notes_on_the_results": {"on_the_method": {"known_error": "In our tests on ten ionic halides to which it gave 4 to 6 eV, HSE06 was 1.1 to 2.6 eV narrower than the measured band gap."}}, "run_times": {"this_property": ["HSE06 single point with band energies, 2 runs (14 atoms): 10 s (18 k-points, bands at 1 k-point) and 22 s (3×3×3 k-mesh, bands at 7 k-points) on 16 vCPUs (Intel Xeon).", "HSE06+SOC single point with band energies (14 atoms, 18 k-points, bands at 1 k-point): 53 s on 16 vCPUs (Intel Xeon).", "Together these used 23 vCPU-minutes."]}}